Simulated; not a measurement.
{"formula": "Ti4GaSiC2", "space_group": "P-6m2", "property": "electric field gradients and quadrupole couplings", "method": {"name": "r²SCAN", "program": "dft", "known_error": "In our tests on 74 crystals, 83 quadrupole couplings of various elements lay typically 10% from the measured ones, and within 25% four times in five, though small ones can be far off."}, "notes": ["The gradients are for atoms at rest. Vzz is the tensor's principal value of largest size. A coupling is the size of eQVzz/h, for the isotope's tabulated quadrupole moment Q (Stone, IAEA, INDC(NDS)-0833, 2021). A site's number counts its element's sites in the structure's order."], "caution": "Some of these results are doubtful; see the notes after them.", "values": {"sites": {"Ti1": {"Vzz_1e21_V_per_m2": 1.06, "asymmetry": 0.0, "isotope": "49Ti", "quadrupole_coupling_size_MHz": 6.34, "highest_NQR_line_MHz": 1.36}, "Ti2": {"Vzz_1e21_V_per_m2": 2.05, "asymmetry": 0.0, "isotope": "49Ti", "quadrupole_coupling_size_MHz": 12.2, "highest_NQR_line_MHz": 2.62}, "Ga": {"Vzz_1e21_V_per_m2": -15.4, "asymmetry": 0.0, "Vzz_axis": "along c", "isotope": "69Ga", "quadrupole_coupling_size_MHz": 63.8, "highest_NQR_line_MHz": 31.9}, "Si": {"Vzz_1e21_V_per_m2": -8.76, "asymmetry": 0.0}, "C": {"Vzz_1e21_V_per_m2": 0.21, "asymmetry": 0.0}}}, "structure": {"cell": {"a": 3.06, "c": 13.047}, "sites": [["Ti", "2g", 0, 0, 0.3449], ["Ti", "2h", "1/3", "2/3", 0.1675], ["Ga", "1a", 0, 0, 0], ["Si", "1d", "1/3", "2/3", 0.5], ["C", "2i", "2/3", "1/3", 0.2544]], "relaxed_in": "r²SCAN", "starting_structure": "a calculated one from the Open Quantum Materials Database"}, "ground_state": {"method": "r²SCAN", "program": "dft", "energy_above_hull_meV_per_atom": 35, "magnetic_order": "none"}, "notes_on_the_results": {"notes": ["By Löwdin's projections, Ga's p orbital along the axis of Vzz holds 1.08 electrons, and the two across it 0.66 each on average. These counts move charge from anions to cations, so they compare only between sites with like neighbours, and to about 0.03 electron. In our tests such counts followed large changes of a gradient, but not always those of about 10%.", "At Ti1, Ti2, Si and C, a coarser mesh of k-points may change the gradient by up to a quarter, or by 0.04 × 10²¹ V/m² where it is small."]}, "run_times": {"this_property": ["r²SCAN single point with electric field gradients (8 atoms, 5,103 k-points): 15 s on 16 vCPUs (AMD EPYC).", "r²SCAN single point with electric field gradients (8 atoms, 2,205 k-points): 21 s on 4 vCPUs (AMD EPYC).", "r²SCAN single point (8 atoms, 1,024 k-points): 17 s on 4 vCPUs (AMD EPYC).", "Together these used 6.5 vCPU-minutes."]}}